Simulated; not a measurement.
{"formula": "C15H12N4", "space_group": "P-1", "property": "electric field gradients and quadrupole couplings", "method": {"name": "r²SCAN+rVV10", "program": "dft", "known_error": "In our tests on 74 crystals, 83 quadrupole couplings of various elements lay typically 10% from the measured ones, and within 25% four times in five, though small ones can be far off."}, "notes": ["The gradients are for atoms at rest. Vzz is the tensor's principal value of largest size. A coupling is the size of eQVzz/h, for the isotope's tabulated quadrupole moment Q (Stone, IAEA, INDC(NDS)-0833, 2021). A site's number counts its element's sites in the structure's order.", "Our tests had no ²H, and no ¹⁴N in a molecule. Where water or a CH₃, NH₃ or NH₄ group turns, a measured coupling is an average, and can be far smaller.", "The remaining notes are on the crystal's structure and ground state.", "In a crystal of molecules, the gap in r²SCAN+rVV10 was typically 35 to 45% narrower than by G₀W₀ in our tests."], "caution": "Some of these results are doubtful; see the notes after them.", "values": {"sites": {"C1": {"Vzz_1e21_V_per_m2": -1.02, "asymmetry": 0.97}, "C2": {"Vzz_1e21_V_per_m2": 0.84, "asymmetry": 0.92}, "C3": {"Vzz_1e21_V_per_m2": 0.89, "asymmetry": 1.0}, "C4": {"Vzz_1e21_V_per_m2": 3.91, "asymmetry": 0.11}, "C5": {"Vzz_1e21_V_per_m2": 3.93, "asymmetry": 0.09}, "C6": {"Vzz_1e21_V_per_m2": 3.14, "asymmetry": 0.04}, "C7": {"Vzz_1e21_V_per_m2": 3.11, "asymmetry": 0.22}, "C8": {"Vzz_1e21_V_per_m2": 3.11, "asymmetry": 0.21}, "C9": {"Vzz_1e21_V_per_m2": 3.2, "asymmetry": 0.62}, "C10": {"Vzz_1e21_V_per_m2": 3.09, "asymmetry": 0.05}, "C11": {"Vzz_1e21_V_per_m2": -1.83, "asymmetry": 0.29}, "C12": {"Vzz_1e21_V_per_m2": -1.85, "asymmetry": 0.34}, "C13": {"Vzz_1e21_V_per_m2": -3.76, "asymmetry": 0.08}, "C14": {"Vzz_1e21_V_per_m2": -3.79, "asymmetry": 0.07}, "C15": {"Vzz_1e21_V_per_m2": 3.18, "asymmetry": 0.63}, "H1": {"Vzz_1e21_V_per_m2": 2.72, "asymmetry": 0.03, "isotope": "2H", "quadrupole_coupling_size_MHz": 0.188, "highest_NQR_line_MHz": 0.143}, "H2": {"Vzz_1e21_V_per_m2": 2.73, "asymmetry": 0.03, "isotope": "2H", "quadrupole_coupling_size_MHz": 0.189, "highest_NQR_line_MHz": 0.143}, "H3": {"Vzz_1e21_V_per_m2": 2.69, "asymmetry": 0.04, "isotope": "2H", "quadrupole_coupling_size_MHz": 0.186, "highest_NQR_line_MHz": 0.141}, "H4": {"Vzz_1e21_V_per_m2": 2.7, "asymmetry": 0.04, "isotope": "2H", "quadrupole_coupling_size_MHz": 0.186, "highest_NQR_line_MHz": 0.142}, "H5": {"Vzz_1e21_V_per_m2": 2.61, "asymmetry": 0.08, "isotope": "2H", "quadrupole_coupling_size_MHz": 0.181, "highest_NQR_line_MHz": 0.139}, "H6": {"Vzz_1e21_V_per_m2": 2.78, "asymmetry": 0.06, "isotope": "2H", "quadrupole_coupling_size_MHz": 0.192, "highest_NQR_line_MHz": 0.147}, "H7": {"Vzz_1e21_V_per_m2": 2.61, "asymmetry": 0.08, "isotope": "2H", "quadrupole_coupling_size_MHz": 0.18, "highest_NQR_line_MHz": 0.139}, "H8": {"Vzz_1e21_V_per_m2": 2.75, "asymmetry": 0.07, "isotope": "2H", "quadrupole_coupling_size_MHz": 0.19, "highest_NQR_line_MHz": 0.146}, "H9": {"Vzz_1e21_V_per_m2": 2.77, "asymmetry": 0.05, "isotope": "2H", "quadrupole_coupling_size_MHz": 0.192, "highest_NQR_line_MHz": 0.146}, "H10": {"Vzz_1e21_V_per_m2": 2.75, "asymmetry": 0.08, "isotope": "2H", "quadrupole_coupling_size_MHz": 0.19, "highest_NQR_line_MHz": 0.146}, "H11": {"Vzz_1e21_V_per_m2": 2.66, "asymmetry": 0.04, "isotope": "2H", "quadrupole_coupling_size_MHz": 0.184, "highest_NQR_line_MHz": 0.139}, "H12": {"Vzz_1e21_V_per_m2": 2.73, "asymmetry": 0.03, "isotope": "2H", "quadrupole_coupling_size_MHz": 0.189, "highest_NQR_line_MHz": 0.143}, "N1": {"Vzz_1e21_V_per_m2": -9.57, "asymmetry": 0.23, "Vzz_axis": "at 55° to its shortest bond (to C)", "isotope": "14N", "quadrupole_coupling_size_MHz": 4.73, "highest_NQR_line_MHz": 3.82}, "N2": {"Vzz_1e21_V_per_m2": -8.22, "asymmetry": 0.09, "Vzz_axis": "towards a neighbouring C", "isotope": "14N", "quadrupole_coupling_size_MHz": 4.06, "highest_NQR_line_MHz": 3.14}, "N3": {"Vzz_1e21_V_per_m2": -9.66, "asymmetry": 0.24, "Vzz_axis": "at 56° to its shortest bond (to C)", "isotope": "14N", "quadrupole_coupling_size_MHz": 4.77, "highest_NQR_line_MHz": 3.87}, "N4": {"Vzz_1e21_V_per_m2": -8.15, "asymmetry": 0.09, "Vzz_axis": "towards a neighbouring C", "isotope": "14N", "quadrupole_coupling_size_MHz": 4.03, "highest_NQR_line_MHz": 3.11}}}, "structure": {"cell": {"a": 6.606, "b": 8.788, "c": 10.667, "alpha": 90.37, "beta": 103.27, "gamma": 99.64}, "sites": [["C", "2i", 0, 0.0255, 0.2505], ["C", "2i", 0.2023, 0.1467, 0.2854], ["C", "2i", 0.2052, 0.9084, 0.785], ["C", "2i", 0.2279, 0.2532, 0.1787], ["C", "2i", 0.232, 0.8065, 0.679], ["C", "2i", 0.2433, 0.1979, 0.0591], ["C", "2i", 0.2374, 0.65, 0.6956], ["C", "2i", 0.2359, 0.4118, 0.195], ["C", "2i", 0.2571, 0.2997, 0.9609], ["C", "2i", 0.253, 0.8638, 0.56], ["C", "2i", 0.2536, 0.5037, 0.0909], ["C", "2i", 0.2616, 0.561, 0.5933], ["C", "2i", 0.2699, 0.4002, 0.6101], ["C", "2i", 0.2692, 0.6677, 0.1071], ["C", "2i", 0.2772, 0.7648, 0.4643], ["H", "2i", 0.0059, 0.0492, 0.6686], ["H", "2i", 0.0091, 0.9516, 0.1701], ["H", "2i", 0.208, 0.2144, 0.3728], ["H", "2i", 0.2116, 0.8437, 0.8725], ["H", "2i", 0.2275, 0.5977, 0.7866], ["H", "2i", 0.2437, 0.0759, 0.0426], ["H", "2i", 0.2321, 0.4642, 0.2869], ["H", "2i", 0.2655, 0.2581, 0.8665], ["H", "2i", 0.2532, 0.9855, 0.5431], ["H", "2i", 0.2957, 0.8075, 0.3716], ["H", "2i", 0.3383, 1.0052, 0.806], ["H", "2i", 0.3362, 0.085, 0.3066], ["N", "2i", 0.2601, 0.4508, 0.9739], ["N", "2i", 0.2769, 0.2711, 0.6264], ["N", "2i", 0.2805, 0.6146, 0.4785], ["N", "2i", 0.286, 0.8001, 0.1218]], "relaxed_in": "r²SCAN+rVV10", "starting_structure": "a measured one from the Crystallography Open Database"}, "ground_state": {"method": "r²SCAN+rVV10", "program": "dft", "energy_above_hull_meV_per_atom": 247, "magnetic_order": "none"}, "notes_on_the_results": {"notes": ["By Löwdin's projections, N1's p orbital along the axis of Vzz holds 1.61 electrons, and the two across it 1.14 each on average; N2's p orbital along the axis of Vzz holds 1.49 electrons, and the two across it 1.10 each on average; N3's p orbital along the axis of Vzz holds 1.61 electrons, and the two across it 1.14 each on average. These counts move charge from anions to cations, so they compare only between sites with like neighbours, and to about 0.03 electron. In our tests such counts followed large changes of a gradient, but not always those of about 10%.", "Where the asymmetry is near 1, Vzz's sign and axis say little.", "The remaining notes are on the crystal's structure and ground state.", "Its volume ends 7% smaller than in the measured structure from which it began. The calculation leaves out thermal and zero-point expansion."]}, "run_times": {"this_property": ["r²SCAN+rVV10 single point with electric field gradients (62 atoms, 72 k-points): 29 s on 16 vCPUs (Intel Xeon).", "r²SCAN+rVV10 single point (62 atoms, 72 k-points): 43 s on 16 vCPUs (AMD EPYC).", "Together these used 19 vCPU-minutes."]}}